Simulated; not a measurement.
{"formula": "SrHfV2O8", "space_group": "C2/m", "property": "infrared spectrum", "method": {"name": "r²SCAN, from the harmonic vibrations at Γ and the Born charges", "program": "dft", "known_error": "In our tests of r²SCAN on 200 measured infrared and Raman lines of 41 crystals, half of the frequencies were within 1.6% and nine in ten within 7%, soft ones worst, but no intensity was compared with a measurement."}, "notes": ["By symmetry, the optical modes are 9Ag + 6Bg, seen in Raman spectra alone; and 7Au + 11Bu, seen in infrared spectra alone.", "Only a few kinds of bond are examined in naming a mode's motion, so it may also stretch others.", "The lines are at their harmonic, transverse frequencies. Stability away from Γ wasn't calculated. Intensities are areas, averaged over directions and for a mole of the formula as it's written. A relative one has the largest as 100, and is null where symmetry forbids the line. Brackets give the direction of the field that is absorbed. Only the main shares of the kinetic energy are given.", "The values leave out spin–orbit coupling.", "The remaining notes are on the crystal's structure and ground state.", "In our tests on thirteen oxides of pentavalent V, the gap in r²SCAN was from 13% narrower than the measured one to 30% wider, and more often wider."], "structure": {"cell": {"a": 8.736, "b": 5.731, "c": 7.344, "beta": 91.18}, "sites": [["Sr", "2a", 0, 0, 0], ["Hf", "2c", 0, 0, 0.5], ["V", "4i", 0.366, 0, 0.7265], ["O", "4i", 0.2307, 0, 0.5578], ["O", "4i", 0.2875, 0, 0.9281], ["O", "8j", 0.025, 0.2449, 0.293]], "relaxed_in": "r²SCAN", "starting_structure": "a calculated one, made by putting other elements into a structure from the Materials Project or the Crystallography Open Database and relaxing it with the learned potential PET-OMat"}, "values": {"infrared_active_lines": 18, "strongest_line_cm-1": 703, "its_intensity_km_per_mol": 3914, "total_intensity_km_per_mol": 12760, "highest_polar_longitudinal_frequency_cm-1": 995, "lines": [{"frequency_cm-1": 35, "symmetry": "Au (∥ b)", "relative_intensity": 0, "raman_active": false, "kinetic_energy": "Sr 57%, O 36%"}, {"frequency_cm-1": 83, "symmetry": "Bu (⊥ b)", "relative_intensity": 0, "raman_active": false, "kinetic_energy": "Sr 59%, Hf 23%, O 17%"}, {"frequency_cm-1": 107, "symmetry": "Au (∥ b)", "relative_intensity": 2, "raman_active": false, "kinetic_energy": "O 56%, Hf 31%"}, {"frequency_cm-1": 115, "symmetry": "Ag", "relative_intensity": null, "raman_active": true, "kinetic_energy": "O 64%, V 36%", "motion": "shifts VO₄ groups"}, {"frequency_cm-1": 126, "symmetry": "Bu (⊥ b)", "relative_intensity": 2, "raman_active": false, "kinetic_energy": "O 38%, Sr 34%, V 18%"}, {"frequency_cm-1": 131, "symmetry": "Bg", "relative_intensity": null, "raman_active": true, "kinetic_energy": "O 92%", "motion": "turns VO₄ groups"}, {"frequency_cm-1": 174, "symmetry": "Bg", "relative_intensity": null, "raman_active": true, "kinetic_energy": "O 69%, V 31%", "motion": "shifts VO₄ groups"}, {"frequency_cm-1": 182, "symmetry": "Bu (⊥ b)", "relative_intensity": 11, "raman_active": false, "kinetic_energy": "Hf 45%, Sr 25%, O 19%"}, {"frequency_cm-1": 183, "symmetry": "Ag", "relative_intensity": null, "raman_active": true, "kinetic_energy": "O 56%, V 44%", "motion": "shifts VO₄ groups"}, {"frequency_cm-1": 187, "symmetry": "Au (∥ b)", "relative_intensity": 4, "raman_active": false, "kinetic_energy": "O 84%", "motion": "turns VO₄ groups"}, {"frequency_cm-1": 194, "symmetry": "Bu (⊥ b)", "relative_intensity": 6, "raman_active": false, "kinetic_energy": "Sr 45%, O 31%"}, {"frequency_cm-1": 222, "symmetry": "Au (∥ b)", "relative_intensity": 15, "raman_active": false, "kinetic_energy": "O 67%, Hf 24%"}, {"frequency_cm-1": 247, "symmetry": "Bg", "relative_intensity": null, "raman_active": true, "kinetic_energy": "O 97%", "motion": "turns VO₄ groups"}, {"frequency_cm-1": 295, "symmetry": "Bu (⊥ b)", "relative_intensity": 8, "raman_active": false, "kinetic_energy": "O 55%, Hf 29%, V 15%"}, {"frequency_cm-1": 324, "symmetry": "Ag", "relative_intensity": null, "raman_active": true, "kinetic_energy": "O 74%, V 26%"}, {"frequency_cm-1": 326, "symmetry": "Au (∥ b)", "relative_intensity": 2, "raman_active": false, "kinetic_energy": "O 83%, V 16%", "motion": "bends VO₄ groups"}, {"frequency_cm-1": 332, "symmetry": "Bu (⊥ b)", "relative_intensity": 2, "raman_active": false, "kinetic_energy": "O 86%", "motion": "bends VO₄ groups"}, {"frequency_cm-1": 365, "symmetry": "Ag", "relative_intensity": null, "raman_active": true, "kinetic_energy": "O 83%, V 17%", "motion": "bends VO₄ groups"}, {"frequency_cm-1": 371, "symmetry": "Bu (⊥ b)", "relative_intensity": 8, "raman_active": false, "kinetic_energy": "O 88%", "motion": "bends VO₄ groups"}, {"frequency_cm-1": 379, "symmetry": "Bg", "relative_intensity": null, "raman_active": true, "kinetic_energy": "O 89%", "motion": "bends VO₄ groups"}, {"frequency_cm-1": 394, "symmetry": "Ag", "relative_intensity": null, "raman_active": true, "kinetic_energy": "O 91%", "motion": "bends VO₄ groups"}, {"frequency_cm-1": 419, "symmetry": "Au (∥ b)", "relative_intensity": 6, "raman_active": false, "kinetic_energy": "O 86%", "motion": "bends VO₄ groups"}, {"frequency_cm-1": 427, "symmetry": "Bu (⊥ b)", "relative_intensity": 11, "raman_active": false, "kinetic_energy": "O 82%", "motion": "bends VO₄ groups"}, {"frequency_cm-1": 440, "symmetry": "Bg", "relative_intensity": null, "raman_active": true, "kinetic_energy": "O 83%, V 17%", "motion": "bends VO₄ groups"}, {"frequency_cm-1": 473, "symmetry": "Ag", "relative_intensity": null, "raman_active": true, "kinetic_energy": "O 91%", "motion": "bends VO₄ groups"}, {"frequency_cm-1": 703, "symmetry": "Au (∥ b)", "relative_intensity": 100, "raman_active": false, "kinetic_energy": "O 61%, V 39%", "motion": "stretches V–O antisymmetrically"}, {"frequency_cm-1": 731, "symmetry": "Bg", "relative_intensity": null, "raman_active": true, "kinetic_energy": "O 69%, V 31%", "motion": "stretches V–O antisymmetrically"}, {"frequency_cm-1": 753, "symmetry": "Bu (⊥ b)", "relative_intensity": 68, "raman_active": false, "kinetic_energy": "O 71%, V 29%", "motion": "stretches V–O antisymmetrically"}, {"frequency_cm-1": 790, "symmetry": "Ag", "relative_intensity": null, "raman_active": true, "kinetic_energy": "O 74%, V 26%", "motion": "stretches V–O antisymmetrically"}, {"frequency_cm-1": 851, "symmetry": "Bu (⊥ b)", "relative_intensity": 59, "raman_active": false, "kinetic_energy": "O 74%, V 25%", "motion": "stretches V–O antisymmetrically"}, {"frequency_cm-1": 938, "symmetry": "Bu (⊥ b)", "relative_intensity": 18, "raman_active": false, "kinetic_energy": "O 87%", "motion": "stretches V–O"}, {"frequency_cm-1": 941, "symmetry": "Ag", "relative_intensity": null, "raman_active": true, "kinetic_energy": "O 97%", "motion": "stretches V–O symmetrically"}, {"frequency_cm-1": 973, "symmetry": "Ag", "relative_intensity": null, "raman_active": true, "kinetic_energy": "O 69%, V 31%", "motion": "stretches V–O antisymmetrically"}]}, "ground_state": {"method": "r²SCAN", "program": "dft", "energy_above_hull_meV_per_atom": 1, "magnetic_order": "none"}, "notes_on_the_results": {"notes": ["The Born charges, as means over directions and each element's atoms, are 2.70 for Sr, 6.17 for Hf, 3.88 for V and −2.08 for O. A line's dipole needn't follow from the mean Born charges, since their principal values run from −4.67 to −0.73 for O."]}, "run_times": {"this_property": ["r²SCAN DFPT Γ-point phonons, permittivity and Born charges with their ground state (12 atoms, 48 k-points, further k-points of its own for the field's response): 24 s on 16 vCPUs (AMD EPYC)."]}}